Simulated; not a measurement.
{"formula": "La3Pt4Al2", "space_group": "C2/m", "property": "relaxed structure and formation energy", "method": {"name": "r²SCAN", "program": "our DFT code", "known_error": "On alloys and other crystals with few anions or none in our tests, it missed measured formation enthalpies by 0.05 eV per atom and volumes by 1.5% on average. Its competing phases and elements may have used any of our builds. Put on one zero, their energies agreed within 0.13 meV per atom in nine of ten, but about one magnetic run in fifty ended in another state."}, "notes": ["A learned potential took the relaxation's first steps, and DFT finished it. No distortion of lower symmetry was looked for, except any that an order of spins or orbitals brings, so the crystal may be unstable against one.", "The values with spin–orbit coupling rest on a further run, with no atom moved. All the others leave it out. In our tests on six compounds, our DFT code and VASP differed by 0.01 eV per atom on average in the coupling's effect on the formation energy.", "The hull is built from a list of measured and predicted phases of these elements, in the same method. Most of those were relaxed by a learned potential and then loosely by DFT, which in a few left the potential's cell as it was.", "In our tests the cohesive energies of 22 transition metals missed by 0.4 eV per atom on average, and a compound carries its elements' errors in proportion.", "The states at the Fermi level are averaged over about 0.1 eV.", "A label such as La1 counts that element's sites, in the structure's order.", "The formation energy is relative to double hcp La, fcc Pt and fcc Al.", "Our list of phases has no other structure of this formula, so none was compared."], "structure": {"cell": {"a": 11.645, "b": 4.271, "c": 8.898, "beta": 114.8}, "sites": [["La", "2a", 0, 0, 0], ["La", "4i", 0.3698, 0, 0.297], ["Pt", "4i", 0.0923, 0, 0.4166], ["Pt", "4i", 0.2937, 0, 0.9187], ["Al", "4i", 0.3233, 0, 0.6487]], "relaxed_in": "r²SCAN", "before_relaxation": {"source": "a calculated one from the Alexandria database", "space_group": "C2/m", "cell": {"a": 11.543, "b": 4.335, "c": 8.886, "beta": 114.83}, "sites": [["La", "2a", 0, 0, 0], ["La", "4i", 0.3689, 0, 0.2993], ["Pt", "4i", 0.0915, 0, 0.4154], ["Pt", "4i", 0.2924, 0, 0.92], ["Al", "4i", 0.3253, 0, 0.6516]]}}, "values": {"formation_energy_eV_per_atom": -1.186, "energy_above_hull_meV_per_atom": 50, "cohesive_energy_eV_per_atom": 5.82, "band_gap_eV": 0.0, "states_at_fermi_level_per_eV_per_atom": 0.74, "unenhanced_sommerfeld_coefficient_mJ_per_K2_per_mol_of_atoms": 1.74, "density_g_per_cm3": 10.34, "volume_Å3_per_atom": 22.32, "magnetic_order": "none", "formation_energy_with_spin_orbit_eV_per_atom": -1.16, "band_gap_with_spin_orbit_eV": 0.0, "states_at_fermi_level_with_spin_orbit_per_eV_per_atom": 0.69, "dimensions_of_bonding": 3, "is_polar": false, "nearest_neighbours_Å": {"Pt–Al": 2.52, "La–Pt": 2.97}, "neighbours": {"La1": "8 Pt (4 at 3.07, 2 at 3.40 and 2 at 3.78 Å), 4 Al at 3.63 Å and 2 La at 4.00 Å", "La2": "7 Pt at 2.97 to 3.21 Å, 4 Al (2 at 3.28, 1 at 3.39 and 1 at 3.40 Å) and 2 La at 3.61 and 4.00 Å [1 more Pt at 3.80 Å]", "Pt1": "3 Al (2 at 2.52 and 1 at 2.62 Å), 1 Pt at 3.08 Å and 5 La (2 at 3.18, 2 at 3.21 and 1 at 3.40 Å)", "Pt2": "1 Al at 2.57 Å, 5 La (2 at 2.97, 2 at 3.07 and 1 at 3.10 Å) and 2 Pt at 2.99 Å", "Al": "4 Pt (2 at 2.52, 1 at 2.57 and 1 at 2.62 Å), 2 Al at 3.27 Å and 6 La at 3.28 to 3.63 Å"}, "lowest_mixture_of_other_formulas": [{"formula": "LaPt2Al2", "space_group": "I4/mmm", "share_of_atoms": 0.556, "formation_energy_eV_per_atom": -1.206, "structure_is_from": "Alexandria"}, {"formula": "LaPt", "space_group": "Cmcm", "share_of_atoms": 0.444, "formation_energy_eV_per_atom": -1.273, "structure_is_from": "the Materials Project"}], "energy_above_that_mixture_meV_per_atom": 50}, "notes_on_the_results": {"notes": ["The relaxed crystal is itself among the listed phases, one from Alexandria.", "No lower state came from starting with parallel or opposed spins."]}, "run_times": {"relaxation_and_ground_state": ["The learned potential PET-MAD, first guess at the structure, which DFT may not use (9 atoms): 11 s on 4 vCPUs (AMD EPYC).", "Our DFT code, r²SCAN single point, 4 runs (9 atoms): from 13 s (192 k-points, light settings) to 16 s (180 k-points, light settings) on 4 vCPUs (AMD EPYC), summing to 59 s.", "Our DFT code, r²SCAN single point, 9 runs: from 10 s (9 atoms, 180 k-points, spin-polarised, light settings) to 27 s (18 atoms, 96 k-points, spin-polarised, light settings) on 16 vCPUs (AMD EPYC), summing to 2.2 min.", "Our DFT code, r²SCAN relaxation (9 atoms, 240 k-points, 6 steps): 13 s on 16 vCPUs (AMD EPYC).", "Our DFT code, r²SCAN single point with band energies (9 atoms, 240 k-points, bands at 314 k-points): 20 s on 16 vCPUs (AMD EPYC).", "Our DFT code, r²SCAN single point with density of states (9 atoms, 108 k-points, 864-point k-mesh for the density of states): 14 s on 16 vCPUs (AMD EPYC).", "Our DFT code, r²SCAN+SOC single point with density of states (9 atoms, 108 k-points, 864-point k-mesh for the density of states): 40 s on 16 vCPUs (AMD EPYC).", "Together these used 64 vCPU-minutes."]}}